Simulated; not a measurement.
{"formula": "Ca2MgAu3Ge4", "space_group": "P-4m2", "property": "plasma frequency and Fermi velocity", "method": {"name": "r²SCAN", "program": "The DFT code and BoltzTraP2 26.3.1", "known_error": "In our tests on 28 metals, its plasma frequencies missed the measured ones by 13% in the median and were mostly too high, most of all in the magnets Fe and FeSn, at 1.7 and 2.6 times the measured."}, "notes": ["BoltzTraP2 interpolated the bands from 654 irreducible k-points. The sums over the Fermi surface are at 300 K, without spin–orbit coupling. The plasma frequency is Drude's, unscreened. All electrons are taken to have one mean free path λ, which isn't calculated. Correlations that make electrons heavier are left out."], "structure": {"cell": {"a": 4.239, "c": 11.438}, "sites": [["Ca", "2g", 0, 0.5, 0.2486], ["Mg", "1a", 0, 0, 0], ["Au", "1b", 0.5, 0.5, 0], ["Au", "2g", 0, 0.5, 0.639], ["Ge", "1c", 0.5, 0.5, 0.5], ["Ge", "1d", 0, 0, 0.5], ["Ge", "2g", 0, 0.5, 0.8568]], "relaxed_in": "r²SCAN", "starting_structure": "a calculated one from the Alexandria database"}, "values": {"plasma_frequency_eV": 4.23, "rms_fermi_velocity_1e5_m_per_s": 6.8, "resistivity_times_mean_free_path_1e-16_ohm_m2": 19.6, "lowest_plasma_frequency_eV": 3.17, "highest_plasma_frequency_eV": 4.68, "resistivity_times_mean_free_path_along_best_axis_1e-16_ohm_m2": 16.6, "resistivity_times_mean_free_path_along_worst_axis_1e-16_ohm_m2": 31.3}, "ground_state": {"method": "r²SCAN", "program": "dft", "energy_above_hull_meV_per_atom": 96, "magnetic_order": "none"}, "notes_on_the_results": {"notes": ["The plasma frequency is 4.68 eV in the ab plane and 3.17 along c, with a root mean square of 4.23. On their own k-mesh, these sums have 0.30 states per eV and atom at the Fermi level.", "The resistivity times λ is 16.6 × 10⁻¹⁶ Ω m² in the ab plane and 31.3 along c, with a harmonic mean of 19.6."]}, "run_times": {"this_property": ["r²SCAN single point with band energies (10 atoms, 256 k-points, bands at 50 k-points): 50 s on 4 vCPUs (Intel Xeon).", "r²SCAN single point with band energies, 6 runs (10 atoms, 256 k-points): from 17 s (bands at 105 k-points) to 88 s (bands at 266 k-points) on 16 vCPUs (Intel Xeon), summing to 5.3 min.", "BoltzTraP2, band interpolation and Boltzmann transport, 4 runs (10 atoms): from 7 s (6 bands, 50 irreducible k-points) to 10 s (6 bands, 654 irreducible k-points) on 4 vCPUs (AMD EPYC), summing to 32 s.", "Together these used 90 vCPU-minutes."]}}